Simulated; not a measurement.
{"material": "amorphous Ti₀.₇Hf₀.₃O₂ on GaN", "family": "amorphous insulators on GaN and silicon carbide", "design": {"channel": "GaN", "host": "Ti", "guest": "Hf", "share": 0.3, "nitrogen": 0}, "what": "one periodic stack of amorphous Ti₀.₇Hf₀.₃O₂ and GaN(0001), with two interfaces", "formula": "Ga120Hf11Ti25H18N120O81", "method": "Quenched from the melt with the learned potential PET-MAD, and partly relaxed in r²SCAN with the channel's inner planes held. The barriers use this stack's line-up, HSE06 edges for the channel, and dielectric-dependent PBE0 edges for the vibrating glass. The channel is two mirrored halves, whose backs are capped with hydrogen and face each other across a gap.", "check_against_measurements": {"summary": "Barriers for holes were compared with 18 photoemission values from three groups, mostly of simple oxides on GaN. A change of insulator within one group's values was 0.63 eV off, against 1.03 eV for predicting no change, but among the metal oxides alone it was hardly better than predicting no change. Barriers for electrons failed the same check (1.6 eV off, no better than no change), and oxynitrides, the interface's own dipole and the other properties are unchecked.", "properties": {"barrier for holes": {"bar": "missed, with an error in a change of 0.63 eV, where 0.5 was allowed and predicting no change gives 1.03", "least_change_taken_as_resolved": "0.65 eV"}}, "failed": {"barrier for electrons": "an error in a change of 1.63 eV, against a bar of 0.50 and 1.60 for predicting no change"}}, "known_limit": "Against 12 measured cases on GaN and SiC, ten of this method's conduction edges were within about 0.8 eV, as often high as low. MgO's was about 3 eV too low, and that of an oxide of Al and Ti 1.5 eV too high. So a change in the barrier for electrons between insulators was no better than predicting none.", "caveats": ["By our own rule, a cell is partly crystallised if its cations' strongest Bragg peak is over half a perfect crystal's. Glassy ones have 0.15 to 0.4 of it, and some lie between.", "The hybrid's gaps of these glasses can miss those of real films by about 2 eV either way. Silica's is 9.9 eV against a measured 8.9 (Afanas'ev and Stesmans, 2000), and MgO's barriers on GaN are 2.3 eV for holes and 0.1 for electrons, against a measured 1.2 and 2.8 (Supardan and colleagues, 2019)."], "against_photoemission": "This very pair wasn't compared. In the check's TiO₂ on GaN, the insulator's conduction edge over the channel's valence edge is 0.53 eV above one group's measured value, and the barrier for holes is 0.34 eV above one group's measured value. This design may miss by another amount.", "quench_ps": 14.1, "partly_crystallised": false, "strongest_bragg_peak_of_the_cations": 0.398, "barriers_ev": {"electrons": 0.866, "holes": 0.896}, "r2scan_gap_at_one_k_point_ev": 2.408, "largest_force_left_ev_angstrom": 0.092, "structure_from_learned_potential": {"lattice_angstrom": [[9.567, 5.524, 0.0], [-9.567, 5.524, 0.0], [0.0, 0.0, 46.038]], "sites_fractional": [["Ga", 0.0028, 0.5082, 0.6104], ["Ga", 0.1695, 0.8397, 0.6103], ["Ga", 0.0021, 0.0066, 0.6091], ["Ga", 0.1682, 0.3409, 0.611], ["Ga", 0.3359, 0.6727, 0.6076], ["Ga", 0.3331, 0.1724, 0.6093], ["Ga", 0.5057, 0.5036, 0.6098], ["Ga", 0.6727, 0.8377, 0.6083], ["Ga", 0.5028, 0.0073, 0.608], ["Ga", 0.6656, 0.336, 0.6082], ["Ga", 0.833, 0.6664, 0.6078], ["Ga", 0.8304, 0.1669, 0.6097], ["N", 0.169, 0.674, 0.595], ["N", 0.3332, 0.0047, 0.5956], ["N", 0.1671, 0.1748, 0.5954], ["N", 0.3379, 0.5054, 0.5961], ["N", 0.5047, 0.8394, 0.5955], ["N", 0.4994, 0.3357, 0.5948], ["N", 0.6681, 0.6686, 0.595], ["N", 0.8378, 0.0057, 0.5946], ["N", 0.6676, 0.1711, 0.5946], ["N", 0.8347, 0.4999, 0.5948], ["N", 0.0011, 0.837, 0.5962], ["N", 0.9997, 0.3377, 0.5973], ["Ga", 0.1665, 0.6677, 0.5529], ["Ga", 0.3328, 0.0005, 0.5531], ["Ga", 0.1667, 0.1681, 0.5533], ["Ga", 0.3339, 0.5, 0.5534], ["Ga", 0.5009, 0.8343, 0.5529], ["Ga", 0.4997, 0.3334, 0.5528], ["Ga", 0.6664, 0.6664, 0.5528], ["Ga", 0.8344, 0.0011, 0.5528], ["Ga", 0.6671, 0.1674, 0.5527], ["Ga", 0.8338, 0.4994, 0.5528], ["Ga", 0.0005, 0.8341, 0.5533], ["Ga", 0.0001, 0.3339, 0.554], ["N", 0.0, 0.5, 0.5391], ["N", 0.1667, 0.8333, 0.5391], ["N", 0.0, 0.0, 0.5391], ["N", 0.1667, 0.3333, 0.5391], ["N", 0.3333, 0.6667, 0.5391], ["N", 0.3333, 0.1667, 0.5391], ["N", 0.5, 0.5, 0.5391], ["N", 0.6667, 0.8333, 0.5391], ["N", 0.5, 0.0, 0.5391], ["N", 0.6667, 0.3333, 0.5391], ["N", 0.8333, 0.6667, 0.5391], ["N", 0.8333, 0.1667, 0.5391], ["Ga", 0.0, 0.5, 0.4966], ["Ga", 0.1667, 0.8333, 0.4966], ["Ga", 0.0, 0.0, 0.4966], ["Ga", 0.1667, 0.3333, 0.4966], ["Ga", 0.3333, 0.6667, 0.4966], ["Ga", 0.3333, 0.1667, 0.4966], ["Ga", 0.5, 0.5, 0.4966], ["Ga", 0.6667, 0.8333, 0.4966], ["Ga", 0.5, 0.0, 0.4966], ["Ga", 0.6667, 0.3333, 0.4966], ["Ga", 0.8333, 0.6667, 0.4966], ["Ga", 0.8333, 0.1667, 0.4966], ["N", 0.1667, 0.6667, 0.4827], ["N", 0.3333, 1.0, 0.4827], ["N", 0.1667, 0.1667, 0.4827], ["N", 0.3333, 0.5, 0.4827], ["N", 0.5, 0.8333, 0.4827], ["N", 0.5, 0.3333, 0.4827], ["N", 0.6667, 0.6667, 0.4827], ["N", 0.8333, 1.0, 0.4827], ["N", 0.6667, 0.1667, 0.4827], ["N", 0.8333, 0.5, 0.4827], ["N", 0.0, 0.8333, 0.4827], ["N", 1.0, 0.3333, 0.4827], ["Ga", 0.1667, 0.6667, 0.4402], ["Ga", 0.3333, 1.0, 0.4402], ["Ga", 0.1667, 0.1667, 0.4402], ["Ga", 0.3333, 0.5, 0.4402], ["Ga", 0.5, 0.8333, 0.4402], ["Ga", 0.5, 0.3333, 0.4402], ["Ga", 0.6667, 0.6667, 0.4402], ["Ga", 0.8333, 1.0, 0.4402], ["Ga", 0.6667, 0.1667, 0.4402], ["Ga", 0.8333, 0.5, 0.4402], ["Ga", 0.0, 0.8333, 0.4402], ["Ga", 1.0, 0.3333, 0.4402], ["N", 0.0, 0.5, 0.4263], ["N", 0.1667, 0.8333, 0.4263], ["N", 0.0, 0.0, 0.4263], ["N", 0.1667, 0.3333, 0.4263], ["N", 0.3333, 0.6667, 0.4263], ["N", 0.3333, 0.1667, 0.4263], ["N", 0.5, 0.5, 0.4263], ["N", 0.6667, 0.8333, 0.4263], ["N", 0.5, 0.0, 0.4263], ["N", 0.6667, 0.3333, 0.4263], ["N", 0.8333, 0.6667, 0.4263], ["N", 0.8333, 0.1667, 0.4263], ["Ga", 0.0, 0.5, 0.3838], ["Ga", 0.1667, 0.8333, 0.3838], ["Ga", 0.0, 0.0, 0.3838], ["Ga", 0.1667, 0.3333, 0.3838], ["Ga", 0.3333, 0.6667, 0.3838], ["Ga", 0.3333, 0.1667, 0.3838], ["Ga", 0.5, 0.5, 0.3838], ["Ga", 0.6667, 0.8333, 0.3838], ["Ga", 0.5, 0.0, 0.3838], ["Ga", 0.6667, 0.3333, 0.3838], ["Ga", 0.8333, 0.6667, 0.3838], ["Ga", 0.8333, 0.1667, 0.3838], ["N", 0.1667, 0.6667, 0.3699], ["N", 0.3333, 1.0, 0.3699], ["N", 0.1667, 0.1667, 0.3699], ["N", 0.3333, 0.5, 0.3699], ["N", 0.5, 0.8333, 0.3699], ["N", 0.5, 0.3333, 0.3699], ["N", 0.6667, 0.6667, 0.3699], ["N", 0.8333, 1.0, 0.3699], ["N", 0.6667, 0.1667, 0.3699], ["N", 0.8333, 0.5, 0.3699], ["N", 0.0, 0.8333, 0.3699], ["N", 1.0, 0.3333, 0.3699], ["H", 0.3333, 1.0, 0.3477], ["H", 0.1667, 0.1667, 0.3477], ["H", 0.3333, 0.5, 0.3477], ["H", 0.5, 0.8333, 0.3477], ["H", 0.6667, 0.6667, 0.3477], ["H", 0.6667, 0.1667, 0.3477], ["H", 0.8333, 0.5, 0.3477], ["H", 0.0, 0.8333, 0.3477], ["H", 1.0, 0.3333, 0.3477], ["Ga", 0.9976, 0.5015, 0.0002], ["Ga", 0.1682, 0.8348, 0.9996], ["Ga", 0.9985, 0.9954, 0.9993], ["Ga", 0.165, 0.3325, 0.0029], ["Ga", 0.3332, 0.6713, 0.9991], ["Ga", 0.3308, 0.1684, 0.0012], ["Ga", 0.4943, 0.4989, 0.9995], ["Ga", 0.6629, 0.8316, 0.9996], ["Ga", 0.5027, 0.003, 0.9992], ["Ga", 0.6622, 0.3353, 0.0015], ["Ga", 0.8278, 0.6629, 0.9993], ["Ga", 0.8276, 0.1621, 0.0024], ["N", 0.166, 0.668, 0.0134], ["N", 0.3354, 0.0027, 0.0135], ["N", 0.1612, 0.1626, 0.0146], ["N", 0.3309, 0.5037, 0.0139], ["N", 0.4998, 0.8361, 0.014], ["N", 0.4933, 0.3338, 0.0149], ["N", 0.6619, 0.6644, 0.0138], ["N", 0.8326, 0.9961, 0.0137], ["N", 0.664, 0.1691, 0.0144], ["N", 0.8316, 0.5007, 0.0142], ["N", 0.998, 0.8286, 0.0133], ["N", 0.9961, 0.3321, 0.0145], ["Ga", 0.167, 0.667, 0.056], ["Ga", 0.3341, 0.0004, 0.0561], ["Ga", 0.1657, 0.1654, 0.0568], ["Ga", 0.334, 0.5015, 0.0564], ["Ga", 0.5002, 0.8338, 0.0562], ["Ga", 0.4989, 0.3337, 0.0568], ["Ga", 0.6661, 0.6663, 0.0561], ["Ga", 0.8335, 0.9988, 0.0563], ["Ga", 0.6657, 0.1667, 0.0567], ["Ga", 0.8335, 0.5006, 0.0564], ["Ga", 0.9997, 0.8324, 0.0559], ["Ga", 0.9994, 0.3335, 0.0567], ["N", 0.0, 0.5, 0.0703], ["N", 0.1667, 0.8333, 0.0703], ["N", 0.0, 0.0, 0.0703], ["N", 0.1667, 0.3333, 0.0703], ["N", 0.3333, 0.6667, 0.0703], ["N", 0.3333, 0.1667, 0.0703], ["N", 0.5, 0.5, 0.0703], ["N", 0.6667, 0.8333, 0.0703], ["N", 0.5, 0.0, 0.0703], ["N", 0.6667, 0.3333, 0.0703], ["N", 0.8333, 0.6667, 0.0703], ["N", 0.8333, 0.1667, 0.0703], ["Ga", 0.0, 0.5, 0.1128], ["Ga", 0.1667, 0.8333, 0.1128], ["Ga", 0.0, 0.0, 0.1128], ["Ga", 0.1667, 0.3333, 0.1128], ["Ga", 0.3333, 0.6667, 0.1128], ["Ga", 0.3333, 0.1667, 0.1128], ["Ga", 0.5, 0.5, 0.1128], ["Ga", 0.6667, 0.8333, 0.1128], ["Ga", 0.5, 0.0, 0.1128], ["Ga", 0.6667, 0.3333, 0.1128], ["Ga", 0.8333, 0.6667, 0.1128], ["Ga", 0.8333, 0.1667, 0.1128], ["N", 0.1667, 0.6667, 0.1267], ["N", 0.3333, 1.0, 0.1267], ["N", 0.1667, 0.1667, 0.1267], ["N", 0.3333, 0.5, 0.1267], ["N", 0.5, 0.8333, 0.1267], ["N", 0.5, 0.3333, 0.1267], ["N", 0.6667, 0.6667, 0.1267], ["N", 0.8333, 1.0, 0.1267], ["N", 0.6667, 0.1667, 0.1267], ["N", 0.8333, 0.5, 0.1267], ["N", 0.0, 0.8333, 0.1267], ["N", 1.0, 0.3333, 0.1267], ["Ga", 0.1667, 0.6667, 0.1692], ["Ga", 0.3333, 1.0, 0.1692], ["Ga", 0.1667, 0.1667, 0.1692], ["Ga", 0.3333, 0.5, 0.1692], ["Ga", 0.5, 0.8333, 0.1692], ["Ga", 0.5, 0.3333, 0.1692], ["Ga", 0.6667, 0.6667, 0.1692], ["Ga", 0.8333, 1.0, 0.1692], ["Ga", 0.6667, 0.1667, 0.1692], ["Ga", 0.8333, 0.5, 0.1692], ["Ga", 0.0, 0.8333, 0.1692], ["Ga", 1.0, 0.3333, 0.1692], ["N", 0.0, 0.5, 0.1831], ["N", 0.1667, 0.8333, 0.1831], ["N", 0.0, 0.0, 0.1831], ["N", 0.1667, 0.3333, 0.1831], ["N", 0.3333, 0.6667, 0.1831], ["N", 0.3333, 0.1667, 0.1831], ["N", 0.5, 0.5, 0.1831], ["N", 0.6667, 0.8333, 0.1831], ["N", 0.5, 0.0, 0.1831], ["N", 0.6667, 0.3333, 0.1831], ["N", 0.8333, 0.6667, 0.1831], ["N", 0.8333, 0.1667, 0.1831], ["Ga", 0.0, 0.5, 0.2257], ["Ga", 0.1667, 0.8333, 0.2257], ["Ga", 0.0, 0.0, 0.2257], ["Ga", 0.1667, 0.3333, 0.2257], ["Ga", 0.3333, 0.6667, 0.2257], ["Ga", 0.3333, 0.1667, 0.2257], ["Ga", 0.5, 0.5, 0.2257], ["Ga", 0.6667, 0.8333, 0.2257], ["Ga", 0.5, 0.0, 0.2257], ["Ga", 0.6667, 0.3333, 0.2257], ["Ga", 0.8333, 0.6667, 0.2257], ["Ga", 0.8333, 0.1667, 0.2257], ["N", 0.1667, 0.6667, 0.2396], ["N", 0.3333, 1.0, 0.2396], ["N", 0.1667, 0.1667, 0.2396], ["N", 0.3333, 0.5, 0.2396], ["N", 0.5, 0.8333, 0.2396], ["N", 0.5, 0.3333, 0.2396], ["N", 0.6667, 0.6667, 0.2396], ["N", 0.8333, 1.0, 0.2396], ["N", 0.6667, 0.1667, 0.2396], ["N", 0.8333, 0.5, 0.2396], ["N", 0.0, 0.8333, 0.2396], ["N", 1.0, 0.3333, 0.2396], ["H", 0.3333, 1.0, 0.2617], ["H", 0.1667, 0.1667, 0.2617], ["H", 0.3333, 0.5, 0.2617], ["H", 0.5, 0.8333, 0.2617], ["H", 0.6667, 0.6667, 0.2617], ["H", 0.6667, 0.1667, 0.2617], ["H", 0.8333, 0.5, 0.2617], ["H", 0.0, 0.8333, 0.2617], ["H", 1.0, 0.3333, 0.2617], ["O", 0.9411, 0.4704, 0.8761], ["Ti", 0.2036, 0.1236, 0.8388], ["O", 0.0327, 0.0253, 0.8582], ["O", 0.3713, 0.3498, 0.7568], ["Ti", 0.4954, 0.6859, 0.9321], ["O", 0.3401, 0.1367, 0.862], ["O", 0.1036, 0.3209, 0.9087], ["Ti", 0.7715, 0.3395, 0.8915], ["O", 0.7123, 0.8524, 0.6468], ["O", 0.0291, 0.0264, 0.6493], ["O", 0.7804, 0.5359, 0.7925], ["O", 0.7304, 0.1299, 0.7001], ["Hf", 0.6679, 0.4353, 0.8309], ["O", 0.4593, 0.3268, 0.913], ["Ti", 0.1881, 0.0241, 0.9389], ["O", 0.4915, 0.0176, 0.6485], ["O", 0.8963, 0.1951, 0.8579], ["Ti", 0.889, 0.2542, 0.8219], ["O", 0.2136, 0.2955, 0.8385], ["O", 0.5503, 0.8713, 0.6866], ["O", 0.7518, 0.4586, 0.9133], ["O", 0.3557, 0.7105, 0.9593], ["Ti", 0.249, 0.9222, 0.7814], ["Ti", 0.6435, 0.4909, 0.9389], ["O", 0.3549, 0.8531, 0.7959], ["O", 0.7828, 0.2106, 0.7551], ["O", 0.6195, 0.8869, 0.8016], ["Hf", 0.4164, 0.2273, 0.7318], ["O", 0.7855, 0.1349, 0.6484], ["O", 0.5195, 0.3958, 0.6997], ["O", 0.9049, 0.4701, 0.7463], ["Ti", 0.4541, 0.1793, 0.8936], ["O", 0.9315, 0.8268, 0.8997], ["O", 0.5269, 0.0129, 0.9588], ["O", 0.8777, 0.1234, 0.799], ["O", 0.4773, 0.1274, 0.6987], ["Ti", 0.9895, 0.7015, 0.6717], ["O", 0.7601, 0.6054, 0.8533], ["O", 0.4941, 0.405, 0.8134], ["O", 0.5389, 0.8718, 0.7498], ["O", 0.6456, 0.3272, 0.6483], ["Hf", 0.9865, 0.3267, 0.9436], ["O", 0.7937, 0.6541, 0.9593], ["O", 0.2059, 0.7211, 0.91], ["O", 0.8413, 0.2376, 0.912], ["O", 0.3333, 0.5155, 0.6966], ["O", 0.8192, 0.6264, 0.6982], ["Ti", 0.9961, 0.6546, 0.7361], ["Hf", 0.9295, 0.7924, 0.8568], ["O", 0.7455, 0.3619, 0.6954], ["Ti", 0.6774, 0.4797, 0.6764], ["O", 0.3303, 0.049, 0.7539], ["O", 0.1302, 0.7603, 0.7609], ["Hf", 0.7354, 0.0061, 0.7688], ["Ti", 0.1546, 0.0274, 0.6725], ["O", 0.3838, 0.6114, 0.7577], ["O", 0.8165, 0.9973, 0.9136], ["O", 0.5995, 0.3113, 0.7549], ["Ti", 0.8479, 0.3009, 0.7176], ["Ti", 0.7442, 0.9829, 0.6732], ["O", 0.3293, 0.6969, 0.6477], ["Ti", 0.8245, 0.8089, 0.7175], ["Hf", 0.4603, 0.7033, 0.7201], ["O", 0.8206, 0.1573, 0.9622], ["Ti", 0.1116, 0.6314, 0.8765], ["O", 0.8859, 0.8189, 0.8142], ["Hf", 0.3468, 0.3616, 0.6743], ["Hf", 0.9777, 0.1329, 0.8889], ["O", 0.511, 0.8586, 0.9164], ["Ti", 0.621, 0.1789, 0.6757], ["Ti", 0.7564, 0.3679, 0.7727], ["O", 0.3287, 0.0129, 0.9156], ["O", 0.0511, 0.6241, 0.6999], ["O", 0.1684, 0.8595, 0.6523], ["O", 0.7474, 0.3025, 0.812], ["O", 0.2998, 0.7306, 0.7017], ["O", 0.6414, 0.7085, 0.7126], ["O", 0.244, 0.1791, 0.7004], ["O", 0.2974, 0.1736, 0.961], ["O", 0.886, 0.7238, 0.7481], ["Ti", 0.7984, 0.725, 0.7832], ["O", 0.8325, 0.6323, 0.6471], ["O", 0.6625, 0.8298, 0.9596], ["Ti", 0.2172, 0.4622, 0.8321], ["O", 0.2061, 0.8693, 0.9598], ["O", 0.6113, 0.6404, 0.7801], ["O", 0.522, 0.4882, 0.6498], ["O", 0.3606, 0.5376, 0.9138], ["O", 0.3666, 0.5758, 0.8096], ["O", 0.1943, 0.3843, 0.6509], ["Ti", 0.4534, 0.7685, 0.7858], ["Ti", 0.3901, 0.8482, 0.6709], ["O", 0.3103, 0.1799, 0.6488], ["O", 0.8141, 0.8887, 0.7558], ["O", 0.9962, 0.4893, 0.9606], ["O", 0.0814, 0.751, 0.8551], ["O", 0.6355, 0.3669, 0.9638], ["O", 0.6409, 0.663, 0.9173], ["O", 0.1986, 0.0162, 0.8083], ["O", 0.6232, 0.2996, 0.8654], ["O", 0.0042, 0.9598, 0.959], ["O", 0.1594, 0.1335, 0.9125], ["Hf", 0.2903, 0.3447, 0.9296], ["O", 0.8599, 0.9711, 0.6996], ["Ti", 0.6636, 0.0492, 0.9306], ["Ti", 0.4416, 0.4855, 0.7838], ["Ti", 0.3348, 0.8428, 0.9346], ["O", 0.0311, 0.8628, 0.6956], ["O", 0.1564, 0.328, 0.9628], ["O", 0.035, 0.5543, 0.6494], ["O", 0.2255, 0.579, 0.8601], ["Hf", 0.8234, 0.8276, 0.9335], ["O", 0.0548, 0.4112, 0.8136], ["Hf", 0.1616, 0.5267, 0.6798], ["O", 0.5983, 0.1432, 0.9069], ["O", 0.4723, 0.4968, 0.9588], ["O", 0.0193, 0.3652, 0.703]]}, "structure_after_r2scan": {"lattice_angstrom": [[9.567, 5.524, 0.0], [-9.567, 5.524, 0.0], [0.0, 0.0, 46.038]], "sites_fractional": [["Ga", 0.0038, 0.5071, 0.6105], ["Ga", 0.1681, 0.8387, 0.6096], ["Ga", 0.0008, 0.0062, 0.6097], ["Ga", 0.1714, 0.3409, 0.6114], ["Ga", 0.3375, 0.6758, 0.6105], ["Ga", 0.3321, 0.1685, 0.6085], ["Ga", 0.5054, 0.5009, 0.6104], ["Ga", 0.6732, 0.8358, 0.6081], ["Ga", 0.5034, 0.0027, 0.6072], ["Ga", 0.6665, 0.3334, 0.6076], ["Ga", 0.8324, 0.6651, 0.6086], ["Ga", 0.8308, 0.1664, 0.6087], ["N", 0.1699, 0.6732, 0.5955], ["N", 0.334, 0.0022, 0.5954], ["N", 0.1666, 0.173, 0.5954], ["N", 0.3395, 0.5076, 0.5969], ["N", 0.5055, 0.8358, 0.5953], ["N", 0.4996, 0.3334, 0.5949], ["N", 0.6677, 0.6657, 0.5952], ["N", 0.8375, 0.0049, 0.5944], ["N", 0.668, 0.1693, 0.5939], ["N", 0.8356, 0.4996, 0.595], ["N", 0.9992, 0.8366, 0.5962], ["N", 0.0019, 0.3374, 0.5975], ["Ga", 0.1672, 0.6676, 0.5533], ["Ga", 0.333, 0.0002, 0.5529], ["Ga", 0.1662, 0.1679, 0.5533], ["Ga", 0.3345, 0.5012, 0.554], ["Ga", 0.5004, 0.8329, 0.553], ["Ga", 0.4998, 0.3334, 0.5529], ["Ga", 0.6664, 0.6659, 0.553], ["Ga", 0.8344, 0.0009, 0.5527], ["Ga", 0.6671, 0.1672, 0.5523], ["Ga", 0.8342, 0.4998, 0.5529], ["Ga", 0.9999, 0.8341, 0.5534], ["Ga", 0.0007, 0.3341, 0.5541], ["N", 0.0, 0.5, 0.5391], ["N", 0.1667, 0.8333, 0.5391], ["N", 0.0, 0.0, 0.5391], ["N", 0.1667, 0.3333, 0.5391], ["N", 0.3333, 0.6667, 0.5391], ["N", 0.3333, 0.1667, 0.5391], ["N", 0.5, 0.5, 0.5391], ["N", 0.6667, 0.8333, 0.5391], ["N", 0.5, 0.0, 0.5391], ["N", 0.6667, 0.3333, 0.5391], ["N", 0.8333, 0.6667, 0.5391], ["N", 0.8333, 0.1667, 0.5391], ["Ga", 0.0, 0.5, 0.4966], ["Ga", 0.1667, 0.8333, 0.4966], ["Ga", 0.0, 0.0, 0.4966], ["Ga", 0.1667, 0.3333, 0.4966], ["Ga", 0.3333, 0.6667, 0.4966], ["Ga", 0.3333, 0.1667, 0.4966], ["Ga", 0.5, 0.5, 0.4966], ["Ga", 0.6667, 0.8333, 0.4966], ["Ga", 0.5, 0.0, 0.4966], ["Ga", 0.6667, 0.3333, 0.4966], ["Ga", 0.8333, 0.6667, 0.4966], ["Ga", 0.8333, 0.1667, 0.4966], ["N", 0.1667, 0.6667, 0.4827], ["N", 0.3333, 1.0, 0.4827], ["N", 0.1667, 0.1667, 0.4827], ["N", 0.3333, 0.5, 0.4827], ["N", 0.5, 0.8333, 0.4827], ["N", 0.5, 0.3333, 0.4827], ["N", 0.6667, 0.6667, 0.4827], ["N", 0.8333, 1.0, 0.4827], ["N", 0.6667, 0.1667, 0.4827], ["N", 0.8333, 0.5, 0.4827], ["N", 0.0, 0.8333, 0.4827], ["N", 1.0, 0.3333, 0.4827], ["Ga", 0.1667, 0.6667, 0.4402], ["Ga", 0.3333, 1.0, 0.4402], ["Ga", 0.1667, 0.1667, 0.4402], ["Ga", 0.3333, 0.5, 0.4402], ["Ga", 0.5, 0.8333, 0.4402], ["Ga", 0.5, 0.3333, 0.4402], ["Ga", 0.6667, 0.6667, 0.4402], ["Ga", 0.8333, 1.0, 0.4402], ["Ga", 0.6667, 0.1667, 0.4402], ["Ga", 0.8333, 0.5, 0.4402], ["Ga", 0.0, 0.8333, 0.4402], ["Ga", 1.0, 0.3333, 0.4402], ["N", 0.0, 0.5, 0.4263], ["N", 0.1667, 0.8333, 0.4263], ["N", 0.0, 0.0, 0.4263], ["N", 0.1667, 0.3333, 0.4263], ["N", 0.3333, 0.6667, 0.4263], ["N", 0.3333, 0.1667, 0.4263], ["N", 0.5, 0.5, 0.4263], ["N", 0.6667, 0.8333, 0.4263], ["N", 0.5, 0.0, 0.4263], ["N", 0.6667, 0.3333, 0.4263], ["N", 0.8333, 0.6667, 0.4263], ["N", 0.8333, 0.1667, 0.4263], ["Ga", 0.0, 0.5, 0.3838], ["Ga", 0.1667, 0.8333, 0.3838], ["Ga", 0.0, 0.0, 0.3838], ["Ga", 0.1667, 0.3333, 0.3838], ["Ga", 0.3333, 0.6667, 0.3838], ["Ga", 0.3333, 0.1667, 0.3838], ["Ga", 0.5, 0.5, 0.3838], ["Ga", 0.6667, 0.8333, 0.3838], ["Ga", 0.5, 0.0, 0.3838], ["Ga", 0.6667, 0.3333, 0.3838], ["Ga", 0.8333, 0.6667, 0.3838], ["Ga", 0.8333, 0.1667, 0.3838], ["N", 0.1667, 0.6667, 0.3699], ["N", 0.3333, 1.0, 0.3699], ["N", 0.1667, 0.1667, 0.3699], ["N", 0.3333, 0.5, 0.3699], ["N", 0.5, 0.8333, 0.3699], ["N", 0.5, 0.3333, 0.3699], ["N", 0.6667, 0.6667, 0.3699], ["N", 0.8333, 1.0, 0.3699], ["N", 0.6667, 0.1667, 0.3699], ["N", 0.8333, 0.5, 0.3699], ["N", 0.0, 0.8333, 0.3699], ["N", 1.0, 0.3333, 0.3699], ["H", 0.3333, 1.0, 0.3477], ["H", 0.1667, 0.1667, 0.3477], ["H", 0.3333, 0.5, 0.3477], ["H", 0.5, 0.8333, 0.3477], ["H", 0.6667, 0.6667, 0.3477], ["H", 0.6667, 0.1667, 0.3477], ["H", 0.8333, 0.5, 0.3477], ["H", 0.0, 0.8333, 0.3477], ["H", 1.0, 0.3333, 0.3477], ["Ga", 0.999, 0.4977, 0.9997], ["Ga", 0.1682, 0.8308, 0.9999], ["Ga", 0.9982, 0.9921, 0.9988], ["Ga", 0.1658, 0.3296, 0.0028], ["Ga", 0.333, 0.6678, 0.9994], ["Ga", 0.3311, 0.1651, 0.0015], ["Ga", 0.4944, 0.4961, 0.9994], ["Ga", 0.6625, 0.8287, 1.0], ["Ga", 0.5036, 0.0003, 0.9988], ["Ga", 0.6636, 0.3332, 0.001], ["Ga", 0.8281, 0.6607, 0.9989], ["Ga", 0.8291, 0.1597, 0.0029], ["N", 0.1661, 0.6646, 0.0136], ["N", 0.3361, 0.9998, 0.0135], ["N", 0.1613, 0.1591, 0.0146], ["N", 0.3315, 0.5007, 0.0139], ["N", 0.4997, 0.8336, 0.0141], ["N", 0.4949, 0.3316, 0.0146], ["N", 0.6623, 0.6614, 0.0138], ["N", 0.833, 0.9926, 0.0139], ["N", 0.6649, 0.1671, 0.0143], ["N", 0.8332, 0.4988, 0.0138], ["N", 0.9983, 0.8264, 0.0132], ["N", 0.9976, 0.3295, 0.0148], ["Ga", 0.1668, 0.6665, 0.0561], ["Ga", 0.3343, 1.0, 0.0561], ["Ga", 0.1654, 0.1649, 0.0567], ["Ga", 0.334, 0.5011, 0.0564], ["Ga", 0.5001, 0.8337, 0.0562], ["Ga", 0.4992, 0.3336, 0.0566], ["Ga", 0.6661, 0.6659, 0.056], ["Ga", 0.8337, 0.9982, 0.0564], ["Ga", 0.6656, 0.1666, 0.0566], ["Ga", 0.8338, 0.5005, 0.0561], ["Ga", 0.9995, 0.8321, 0.0558], ["Ga", 0.9997, 0.3334, 0.0568], ["N", 0.0, 0.5, 0.0703], ["N", 0.1667, 0.8333, 0.0703], ["N", 0.0, 0.0, 0.0703], ["N", 0.1667, 0.3333, 0.0703], ["N", 0.3333, 0.6667, 0.0703], ["N", 0.3333, 0.1667, 0.0703], ["N", 0.5, 0.5, 0.0703], ["N", 0.6667, 0.8333, 0.0703], ["N", 0.5, 0.0, 0.0703], ["N", 0.6667, 0.3333, 0.0703], ["N", 0.8333, 0.6667, 0.0703], ["N", 0.8333, 0.1667, 0.0703], ["Ga", 0.0, 0.5, 0.1128], ["Ga", 0.1667, 0.8333, 0.1128], ["Ga", 0.0, 0.0, 0.1128], ["Ga", 0.1667, 0.3333, 0.1128], ["Ga", 0.3333, 0.6667, 0.1128], ["Ga", 0.3333, 0.1667, 0.1128], ["Ga", 0.5, 0.5, 0.1128], ["Ga", 0.6667, 0.8333, 0.1128], ["Ga", 0.5, 0.0, 0.1128], ["Ga", 0.6667, 0.3333, 0.1128], ["Ga", 0.8333, 0.6667, 0.1128], ["Ga", 0.8333, 0.1667, 0.1128], ["N", 0.1667, 0.6667, 0.1267], ["N", 0.3333, 1.0, 0.1267], ["N", 0.1667, 0.1667, 0.1267], ["N", 0.3333, 0.5, 0.1267], ["N", 0.5, 0.8333, 0.1267], ["N", 0.5, 0.3333, 0.1267], ["N", 0.6667, 0.6667, 0.1267], ["N", 0.8333, 1.0, 0.1267], ["N", 0.6667, 0.1667, 0.1267], ["N", 0.8333, 0.5, 0.1267], ["N", 0.0, 0.8333, 0.1267], ["N", 1.0, 0.3333, 0.1267], ["Ga", 0.1667, 0.6667, 0.1692], ["Ga", 0.3333, 1.0, 0.1692], ["Ga", 0.1667, 0.1667, 0.1692], ["Ga", 0.3333, 0.5, 0.1692], ["Ga", 0.5, 0.8333, 0.1692], ["Ga", 0.5, 0.3333, 0.1692], ["Ga", 0.6667, 0.6667, 0.1692], ["Ga", 0.8333, 1.0, 0.1692], ["Ga", 0.6667, 0.1667, 0.1692], ["Ga", 0.8333, 0.5, 0.1692], ["Ga", 0.0, 0.8333, 0.1692], ["Ga", 1.0, 0.3333, 0.1692], ["N", 0.0, 0.5, 0.1831], ["N", 0.1667, 0.8333, 0.1831], ["N", 0.0, 0.0, 0.1831], ["N", 0.1667, 0.3333, 0.1831], ["N", 0.3333, 0.6667, 0.1831], ["N", 0.3333, 0.1667, 0.1831], ["N", 0.5, 0.5, 0.1831], ["N", 0.6667, 0.8333, 0.1831], ["N", 0.5, 0.0, 0.1831], ["N", 0.6667, 0.3333, 0.1831], ["N", 0.8333, 0.6667, 0.1831], ["N", 0.8333, 0.1667, 0.1831], ["Ga", 0.0, 0.5, 0.2257], ["Ga", 0.1667, 0.8333, 0.2257], ["Ga", 0.0, 0.0, 0.2257], ["Ga", 0.1667, 0.3333, 0.2257], ["Ga", 0.3333, 0.6667, 0.2257], ["Ga", 0.3333, 0.1667, 0.2257], ["Ga", 0.5, 0.5, 0.2257], ["Ga", 0.6667, 0.8333, 0.2257], ["Ga", 0.5, 0.0, 0.2257], ["Ga", 0.6667, 0.3333, 0.2257], ["Ga", 0.8333, 0.6667, 0.2257], ["Ga", 0.8333, 0.1667, 0.2257], ["N", 0.1667, 0.6667, 0.2396], ["N", 0.3333, 1.0, 0.2396], ["N", 0.1667, 0.1667, 0.2396], ["N", 0.3333, 0.5, 0.2396], ["N", 0.5, 0.8333, 0.2396], ["N", 0.5, 0.3333, 0.2396], ["N", 0.6667, 0.6667, 0.2396], ["N", 0.8333, 1.0, 0.2396], ["N", 0.6667, 0.1667, 0.2396], ["N", 0.8333, 0.5, 0.2396], ["N", 0.0, 0.8333, 0.2396], ["N", 1.0, 0.3333, 0.2396], ["H", 0.3333, 1.0, 0.2617], ["H", 0.1667, 0.1667, 0.2617], ["H", 0.3333, 0.5, 0.2617], ["H", 0.5, 0.8333, 0.2617], ["H", 0.6667, 0.6667, 0.2617], ["H", 0.6667, 0.1667, 0.2617], ["H", 0.8333, 0.5, 0.2617], ["H", 0.0, 0.8333, 0.2617], ["H", 1.0, 0.3333, 0.2617], ["O", 0.94, 0.4501, 0.8749], ["Ti", 0.2196, 0.1098, 0.8356], ["O", 0.0497, 0.0091, 0.8533], ["O", 0.3878, 0.3213, 0.755], ["Ti", 0.4823, 0.6662, 0.9322], ["O", 0.3441, 0.1141, 0.8611], ["O", 0.0892, 0.2804, 0.9089], ["Ti", 0.7689, 0.3401, 0.8918], ["O", 0.7274, 0.846, 0.6459], ["O", 0.0137, 0.0308, 0.6508], ["O", 0.7919, 0.5073, 0.7911], ["O", 0.7596, 0.1195, 0.6988], ["Hf", 0.6733, 0.4143, 0.8292], ["O", 0.4601, 0.3135, 0.9133], ["Ti", 0.1903, 0.0074, 0.9403], ["O", 0.5089, 0.0066, 0.6467], ["O", 0.9004, 0.1623, 0.8605], ["Ti", 0.8918, 0.2237, 0.8246], ["O", 0.228, 0.2826, 0.8377], ["O", 0.5841, 0.8694, 0.6867], ["O", 0.7549, 0.4709, 0.9111], ["O", 0.3533, 0.6963, 0.9596], ["Ti", 0.2599, 0.8981, 0.7795], ["Ti", 0.6408, 0.482, 0.9384], ["O", 0.3707, 0.8339, 0.7937], ["O", 0.8053, 0.1892, 0.755], ["O", 0.6304, 0.8599, 0.8013], ["Hf", 0.4284, 0.1988, 0.7301], ["O", 0.7896, 0.1322, 0.6478], ["O", 0.5253, 0.3627, 0.6981], ["O", 0.9126, 0.445, 0.7454], ["Ti", 0.4512, 0.1624, 0.8936], ["O", 0.9109, 0.8543, 0.8949], ["O", 0.5314, 0.008, 0.9587], ["O", 0.8826, 0.0945, 0.8016], ["O", 0.489, 0.0676, 0.6963], ["Ti", 0.9947, 0.6859, 0.6705], ["O", 0.7635, 0.5891, 0.8506], ["O", 0.4979, 0.3775, 0.8118], ["O", 0.5596, 0.8523, 0.7494], ["O", 0.6624, 0.3175, 0.6479], ["Hf", 0.9871, 0.313, 0.9431], ["O", 0.7926, 0.6506, 0.9589], ["O", 0.1998, 0.6988, 0.9102], ["O", 0.8224, 0.245, 0.9168], ["O", 0.3507, 0.5061, 0.6962], ["O", 0.8409, 0.5928, 0.6985], ["Ti", 0.0075, 0.6293, 0.7352], ["Hf", 0.9288, 0.7782, 0.8546], ["O", 0.7518, 0.3356, 0.6954], ["Ti", 0.6881, 0.4618, 0.6759], ["O", 0.3334, 0.0149, 0.7499], ["O", 0.1328, 0.7295, 0.7624], ["Hf", 0.7519, 0.9832, 0.7691], ["Ti", 0.1431, 0.0146, 0.6717], ["O", 0.4085, 0.5896, 0.7558], ["O", 0.8081, 0.9984, 0.9156], ["O", 0.6077, 0.2712, 0.7543], ["Ti", 0.8705, 0.289, 0.7169], ["Ti", 0.7813, 0.9813, 0.672], ["O", 0.3327, 0.7071, 0.6502], ["Ti", 0.8453, 0.7977, 0.7178], ["Hf", 0.4881, 0.6885, 0.7188], ["O", 0.8276, 0.1471, 0.9632], ["Ti", 0.1128, 0.611, 0.8762], ["O", 0.907, 0.7998, 0.8118], ["Hf", 0.3525, 0.346, 0.6742], ["Hf", 0.9819, 0.0849, 0.8886], ["O", 0.498, 0.8377, 0.9165], ["Ti", 0.652, 0.1653, 0.6732], ["Ti", 0.7663, 0.3327, 0.7724], ["O", 0.3282, 0.9942, 0.9164], ["O", 0.0898, 0.6411, 0.6997], ["O", 0.1492, 0.8574, 0.6503], ["O", 0.7525, 0.2744, 0.8124], ["O", 0.3345, 0.7286, 0.7045], ["O", 0.6654, 0.6871, 0.7093], ["O", 0.252, 0.1563, 0.7002], ["O", 0.298, 0.162, 0.9612], ["O", 0.8979, 0.7005, 0.7467], ["Ti", 0.8125, 0.6935, 0.7823], ["O", 0.8298, 0.6243, 0.6478], ["O", 0.6591, 0.8216, 0.96], ["Ti", 0.2235, 0.4435, 0.8311], ["O", 0.2031, 0.8563, 0.9602], ["O", 0.6253, 0.6133, 0.7802], ["O", 0.5251, 0.4716, 0.6499], ["O", 0.3489, 0.5164, 0.9142], ["O", 0.37, 0.5506, 0.8072], ["O", 0.2077, 0.3834, 0.6509], ["Ti", 0.4672, 0.7456, 0.7846], ["Ti", 0.4305, 0.876, 0.6784], ["O", 0.3016, 0.1653, 0.648], ["O", 0.8292, 0.8657, 0.7563], ["O", 0.0049, 0.4787, 0.9606], ["O", 0.0785, 0.7347, 0.8575], ["O", 0.643, 0.3602, 0.9627], ["O", 0.6349, 0.6538, 0.9174], ["O", 0.2196, 0.0019, 0.8055], ["O", 0.6218, 0.2912, 0.8652], ["O", 0.0007, 0.9512, 0.9582], ["O", 0.1688, 0.1118, 0.9112], ["Hf", 0.2845, 0.3232, 0.9293], ["O", 0.8735, 0.9642, 0.7027], ["Ti", 0.6707, 0.0517, 0.9307], ["Ti", 0.4509, 0.4612, 0.7817], ["Ti", 0.3352, 0.8286, 0.933], ["O", 0.0243, 0.8499, 0.6948], ["O", 0.1593, 0.3171, 0.9629], ["O", 0.0365, 0.5499, 0.65], ["O", 0.229, 0.5648, 0.8585], ["Hf", 0.81, 0.8205, 0.934], ["O", 0.0552, 0.3809, 0.8145], ["Hf", 0.1932, 0.5417, 0.6791], ["O", 0.5906, 0.1223, 0.904], ["O", 0.4718, 0.4863, 0.9588], ["O", 0.0393, 0.3698, 0.7015]]}, "definitions": "The barrier for holes is the channel's valence edge less the insulator's, and that for electrons is the insulator's conduction edge less the channel's. By our own rule, the glass's valence edge passes over one filled level for every 20 anions, which in oxides usually puts it 0.2 to 0.7 eV under the highest, and with nitrogen can put it further. Its conduction edge passes over up to as many empty levels that are spread over fewer than ten atoms.", "run_times": ["r²SCAN and HSE06 on the channel's crystal (4 atoms): 11 s on 16 vCPUs (Intel Xeon).", "melt, quench and vibrations of the glass with PET-MAD, 6 runs (102 atoms): 1,561 to 2,541 s each on 4 vCPUs (AMD EPYC).", "r²SCAN relaxation of the glass in the DFT code, 6 runs (102 atoms): 176 to 588 s each on 16 vCPUs (AMD EPYC).", "levels of the glass in the DFT code, once with HSE06 and twice with dielectric-dependent PBE0, 6 runs (102 atoms): 340 to 670 s each on 16 vCPUs (AMD EPYC).", "melt and quench of the insulator on the channel with PET-MAD, 10 runs (285 atoms): 932 to 2,369 s each on 16 vCPUs (AMD EPYC, Intel Xeon).", "r²SCAN relaxation of the stack in the DFT code, 10 runs (375 atoms): 422 to 1,216 s each on 16 vCPUs (AMD EPYC, Intel Xeon)."]}